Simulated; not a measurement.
{"material": "amorphous Si₅₃Al₄₇ oxynitride with 50% N", "nominal_atomic_percent": {"Al": 19.49, "N": 29.27, "O": 29.27, "Si": 21.97}, "how_its_cells_were_made": "The learned potential PET-MAD-S 1.6 cooled 6 melts of about 99 atoms (starting temperature 3600 to 4100 K) at 79 to 90 K/ps, with its pressure corrected to DFT's, to 45% of their starting temperature, and then to 300 K in a few ps. VASP, in r²SCAN+rVV10 without spin, then relaxed each glass's atoms and volume at 0 K. Springs kept the hot anions from pairing. So fast a quench leaves more disorder than a real glass has, and the composition may really crystallise or unmix.", "cell": "Number 3 of 6. One cell's values scatter about the glass's.", "atoms_in_the_cell": {"Al": 20, "N": 30, "O": 29, "Si": 22}, "structure": {"method": "A learned potential's quench, last relaxed in r²SCAN+rVV10 by our DFT code.", "cubic_cell_side_angstrom": 10.466, "positions_angstrom": {"Al": [[6.44, 0.47, 6.36], [6.28, 6.11, 1.05], [6.33, 2.91, 7.23], [0.79, 5.69, 4.54], [9.7, 7.62, 5.13], [9.63, 2.05, 2.73], [1.4, 2.35, 0.69], [1.31, 4.0, 7.35], [6.06, 2.7, 10.34], [2.67, 8.71, 7.49], [9.75, 9.06, 8.09], [2.3, 8.67, 4.61], [7.56, 8.43, 2.93], [4.85, 2.01, 4.17], [3.96, 7.49, 10.31], [9.04, 7.05, 0.88], [10.37, 9.41, 2.57], [4.46, 4.75, 8.6], [3.41, 2.3, 9.02], [8.47, 4.48, 5.18]], "N": [[4.15, 5.67, 10.14], [6.6, 7.2, 7.51], [5.4, 3.2, 8.72], [9.22, 7.54, 9.18], [1.83, 4.19, 0.74], [9.66, 5.36, 0.31], [9.7, 0.46, 1.82], [3.98, 8.34, 8.67], [4.68, 5.35, 6.89], [2.67, 4.11, 8.58], [0.54, 2.12, 3.94], [5.64, 3.57, 3.49], [0.01, 7.86, 1.57], [7.3, 9.58, 1.53], [9.62, 0.26, 8.94], [5.34, 7.85, 1.07], [9.11, 8.65, 6.47], [7.38, 1.33, 10.44], [6.62, 8.9, 9.34], [9.59, 3.27, 6.17], [9.1, 8.87, 3.88], [3.16, 1.5, 4.66], [7.09, 3.97, 1.03], [7.46, 4.48, 6.87], [9.99, 3.12, 1.28], [1.72, 1.56, 9.54], [8.72, 3.12, 9.1], [1.39, 6.61, 9.73], [2.45, 1.37, 1.91], [10.3, 5.03, 7.98]], "O": [[1.41, 2.13, 6.58], [4.69, 10.28, 0.51], [2.77, 7.76, 1.08], [9.54, 5.87, 5.11], [5.71, 2.01, 5.8], [7.72, 1.79, 2.57], [3.64, 1.33, 7.54], [7.48, 0.15, 5.07], [3.79, 5.48, 4.48], [7.36, 1.39, 7.65], [1.1, 9.38, 8.1], [2.94, 7.43, 6.21], [7.17, 6.22, 10.0], [0.57, 5.14, 2.96], [9.96, 0.53, 5.75], [5.22, 6.05, 2.58], [0.96, 7.46, 4.67], [7.74, 6.85, 2.02], [1.4, 9.96, 3.6], [4.34, 2.27, 0.31], [3.53, 8.15, 3.53], [5.05, 1.09, 2.7], [8.35, 3.86, 3.57], [6.04, 8.27, 3.71], [1.86, 5.03, 5.93], [2.53, 9.88, 6.07], [5.47, 9.65, 6.84], [1.24, 9.53, 0.04], [6.46, 5.75, 4.94]], "Si": [[6.02, 9.31, 0.47], [10.3, 6.13, 9.25], [6.3, 5.81, 6.61], [0.06, 2.02, 5.56], [2.49, 5.17, 10.02], [8.86, 9.86, 5.31], [1.31, 7.96, 0.51], [3.36, 5.87, 5.99], [7.49, 7.43, 8.97], [9.02, 3.98, 7.64], [1.92, 1.14, 3.49], [2.77, 1.07, 6.24], [8.35, 1.38, 9.03], [5.51, 8.58, 8.02], [4.86, 7.77, 2.75], [0.86, 0.14, 9.35], [8.08, 0.57, 1.36], [5.28, 5.14, 3.93], [8.75, 3.82, 0.25], [7.1, 3.33, 2.66], [0.4, 4.63, 1.47], [4.07, 1.05, 1.43]]}}, "density": {"method": "The volume that VASP's r²SCAN+rVV10 gave after the learned potential's quench.", "known_error": "It was 4% from the measured density (root mean square) in 45 oxide glasses and dense films.", "g_per_cm3": 2.96}, "thermal_conductivity": {"method": "Calculated by the harmonic theory of Allen and Feldman, in r²SCAN+rVV10 without spin, by our plane-wave PAW DFT code. That relaxed the cell's atoms again at its volume, to 0.003 eV/Å, and found its force constants by perturbation theory, at 500 eV and Γ. They were interpolated to 4×4×4 wavevectors, with the long-ranged forces of the Born charges. A mode's diffusivity sums its couplings to the others by the heat flux, and we gave that sum's delta function a Gaussian's standard deviation of 1.7 meV, which is four spacings of the lower half of the modes. The modes have Bose–Einstein statistics, and the structure is frozen at every temperature. Anharmonicity, the long free paths of sound waves, any electrons' heat and a film's interfaces are left out.", "known_error": "It usually reads low, and it failed its check on films. For about 55 bulk oxide glasses at room temperature, it gave a median 0.8 of the measured value, and 0.65 to 1.1 for eight in ten. About a quarter of those were measured as diffusivities, which we multiplied by our own heat capacities. For 19 oxide and nitride films the median was 0.8 too, but that range was 0.5 to 1.6, and it predicted the changes between one laboratory's films no better than assuming none. In–Zn and In–Ga–Zn oxides read 0.45 to 0.75, and no oxide of Hf or Zr could be checked. Other temperatures are nearly unchecked, and the cold values can be much lower still, as Si₃N₄'s was at 100 K.", "at_300_k_w_per_m_k": 1.28, "along_x_y_and_z_at_300_k_w_per_m_k": [1.28, 1.25, 1.31], "by_temperature_w_per_m_k": {"100 K": 0.491, "150 K": 0.777, "200 K": 0.996, "250 K": 1.16, "300 K": 1.28, "400 K": 1.44, "500 K": 1.54, "600 K": 1.61}}, "dielectric_response": {"method": "Perturbation theory in r²SCAN+rVV10 by our DFT code, on a shifted 2×2×2 mesh, with the ions' part from the harmonic modes at Γ. One soft mode can dominate that part in a cell.", "known_error": "These weren't themselves checked against measurements. In 356 oxide cells both constants were a median 2% above those of a method in VASP, whose static constant erred by about 25% against measured oxides. That one was 1.6 to 1.8 times too high for five of nine films with much La or Zr, and only 0.4 to 0.6 of the four highest measured constants, those of Nb₂O₅, SrTa₂O₆, LaLuO₃ and a bismuth borate.", "electronic_dielectric_constant": 3.35, "static_dielectric_constant": 8.15, "mean_born_charges_e": {"Al": 2.77, "N": -2.29, "O": -1.93, "Si": 3.14}}, "run_times": ["r²SCAN+rVV10 relaxation, perturbation theory with a field and Allen–Feldman sums in our DFT code (101 atoms): 441 s on 16 vCPUs (AMD EPYC)."]}